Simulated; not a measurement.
{"material": "Au(111) on ZrO₂(001) (baddeleyite structure)", "family": "metal films on oxides and halides", "design": {"metal": "Au(111)", "substrate": "ZrO2(001)"}, "interface": "Au(111) on ZrO₂(001) (baddeleyite structure)", "metal_structure": "fcc", "model": "A clean film on a clean face, at 0 K. It is strained to a common cell with at least six of its atoms to a layer, and never to a smaller one or a multiple of that, even where the two lattices match, so it usually meets the face at many different sites. The work of adhesion is the work to part them, or twice the metal's surface energy if that is less. The contact angle follows from it by the Young–Dupré equation.", "method": "r²SCAN+rVV10 with PAW at 450 eV, in the DFT code. The learned potential PET-MAD searched for the face's reconstruction and the film's placing, and DFT relaxed the lowest that it found, with the ceramic's lower half held and the film's outer layers rigid. There is no dipole correction. Each material's crystal and surface energy, and an insulator's band edges, were calculated once beforehand, and aren't among this design's timed runs.", "check_against_measurements": {"summary": "The work of adhesion was compared with published wetting, mostly read at second hand (Harding 1970, Ogino 1973, Li 1992, Gladkikh 2015, and others). Nearly all is of liquid drops, whose works were divided by 0.78, the median ratio of the liquids' measured tensions to the calculated surface energies. On 46 pairs, changes were 0.73 J/m² off, against 0.84 for predicting none, but changes of substrate alone were no better than predicting none, and Fe, Co and Ni on silica came out about 1 J/m² too low. So the least change is supported only for a change of metal. A single contact angle, fitted to all pairs, does better, at 0.60. Pairs that reacted in the laboratory were left out, though some are allowed here, such as Ti on MgO. The angle was not scored, and the height and the barrier are unchecked. Three pairs that were found later, on Y₂O₃ and BaTiO₃, were missed by 0.4 to 0.6 J/m², and leave those figures nearly as they are. Only 16 of the listed crystals were compared, so the rest are unchecked, as are films of Sb, Bi and compounds.", "properties": {"work of adhesion": {"bar": "missed, with an error in a change of 0.73 J/m² where at most 0.45 was allowed, and 73% of signs right where 80% were needed", "least_change_taken_as_resolved": "0.8 J/m²"}}, "failed": {"a work of adhesion's change between two substrates": "an error in a change of 0.68 J/m², against a bar of 0.45 and 0.60 for predicting no change"}}, "known_limit": "The work to part is the strained film's, while the metal's surface energy is the unstrained one. The contact angle, the cap on the work of adhesion and any interface energy therefore mix the two, and may be biased where the strain changes the film's area by over 5%, as it does in this cell. The size of that bias wasn't calculated.", "work_of_adhesion_J_per_m2": 0.82, "work_to_part_J_per_m2": 0.82, "work_to_part_before_sides_relax_J_per_m2": 0.95, "work_to_part_by_PET_MAD_J_per_m2": 0.42, "contact_angle_degrees": 109, "metal_surface_energy_J_per_m2": 1.22, "ceramic_surface_energy_mean_of_both_faces_J_per_m2": 1.85, "first_layer_above_highest_ceramic_atom_angstrom": 2.04, "first_layer_to_nearest_ceramic_atom": {"Au–O": {"least_angstrom": 2.22, "mean_angstrom": 2.7}, "Au–Zr": {"least_angstrom": 3.01, "mean_angstrom": 3.37}}, "in_the_top_angstrom_of_a_cell_of_the_bare_face": "2 O and 1 Zr", "area_angstrom2": 80.5, "film_principal_strains": [0.0618, 0.0419], "angle_as_laid_between_film_shortest_in_plane_bond_and_face_shortest_repeat_degrees": 0.0, "k_mesh": [5, 2, 1], "electron_barrier_with_HSE06_edges_eV": 1.75, "ceramic_HSE06_gap_on_its_mesh_eV": 5.23, "barrier_range_over_the_middle_atoms_eV": 0.46, "barrier_definition": "The bulk's HSE06 conduction edge, lined up on the electrostatic potential at the slab's middle atoms, less the slab's r²SCAN+rVV10 Fermi level. The range is the span of those atoms' line-ups. That span is between single sites of a thin, relaxed slab, and isn't the mean's error. In 173 test designs the innermost atoms alone moved the mean by at most about 0.25 eV.", "bulk_HSE06_and_r2SCAN_edges_seconds_on_16_CPUs": 103, "crystals": ["ZrO₂ is indexed in P21/c, with a = 5.131 Å, b = 5.232 Å, c = 5.290 Å, β = 99.2°, as DFT relaxed it."], "structure_relaxed_by_PET_MAD": {"cell_angstrom": [[0.0, 5.232, 0.0], [-15.392, 0.0, 0.0], [0.0, 0.0, 30.046]], "elements": ["O", "O", "O", "O", "O", "O", "Zr", "Zr", "Zr", "Zr", "Zr", "Zr", "O", "O", "O", "O", "O", "O", "O", "O", "O", "O", "O", "O", "Zr", "Zr", "Zr", "Zr", "Zr", "Zr", "O", "O", "O", "O", "O", "O", "O", "O", "O", "O", "O", "O", "Zr", "Zr", "Zr", "Zr", "Zr", "Zr", "O", "O", "O", "O", "O", "O", "O", "O", "O", "O", "O", "O", "Zr", "Zr", "Zr", "Zr", "Zr", "Zr", "O", "O", "O", "O", "O", "O", "Au", "Au", "Au", "Au", "Au", "Au", "Au", "Au", "Au", "Au", "Au", "Au", "Au", "Au", "Au", "Au", "Au", "Au", "Au", "Au", "Au", "Au", "Au", "Au", "Au", "Au", "Au", "Au", "Au", "Au", "Au", "Au", "Au", "Au", "Au", "Au", "Au", "Au", "Au", "Au"], "positions_angstrom": [[-8.759, 1.522, 5.5], [-3.629, 1.522, 5.5], [-13.89, 1.522, 5.5], [-6.431, 4.196, 5.853], [-1.3, 4.196, 5.853], [-11.561, 4.196, 5.853], [-9.981, 0.241, 6.418], [-4.851, 0.241, 6.418], [-15.112, 0.241, 6.418], [-7.605, 2.786, 6.655], [-2.474, 2.786, 6.655], [-12.736, 2.786, 6.655], [-6.096, 1.551, 7.164], [-0.965, 1.551, 7.164], [-11.226, 1.551, 7.164], [-9.188, 3.913, 7.59], [-4.058, 3.913, 7.59], [-14.319, 3.913, 7.59], [-8.831, 1.223, 8.071], [-3.7, 1.223, 8.071], [-13.962, 1.223, 8.071], [-6.849, 3.55, 8.598], [-1.718, 3.55, 8.598], [-11.979, 3.55, 8.598], [-5.176, 2.394, 9.004], [-0.045, 2.394, 9.004], [-10.307, 2.394, 9.004], [-8.047, 4.996, 9.369], [-2.917, 4.996, 9.369], [-13.178, 4.996, 9.369], [-6.39, 0.945, 9.763], [-1.259, 0.945, 9.763], [-11.52, 0.945, 9.763], [-9.638, 3.881, 10.402], [-4.507, 3.881, 10.402], [-14.768, 3.881, 10.402], [-9.184, 1.333, 10.759], [-4.052, 1.335, 10.741], [-14.306, 1.331, 10.733], [-7.276, 4.289, 11.274], [-2.146, 4.295, 11.268], [-12.394, 4.271, 11.254], [-5.615, 0.227, 11.669], [-0.49, 0.233, 11.661], [-10.749, 0.215, 11.673], [-8.494, 2.86, 12.044], [-3.369, 2.859, 12.033], [-13.623, 2.849, 12.026], [-6.799, 1.697, 12.452], [-1.669, 1.707, 12.432], [-11.947, 1.663, 12.47], [-9.987, 3.983, 12.995], [-4.859, 3.996, 12.985], [-15.113, 3.997, 12.983], [-9.599, 1.295, 13.554], [-4.444, 1.31, 13.51], [-14.722, 1.311, 13.482], [-7.623, 3.666, 13.934], [-2.465, 3.681, 13.9], [-12.716, 3.695, 13.875], [-6.063, 2.436, 14.341], [-0.923, 2.444, 14.33], [-11.208, 2.431, 14.362], [-8.817, 5.016, 14.73], [-3.645, 5.04, 14.688], [-13.943, 5.012, 14.651], [-7.142, 0.975, 15.179], [-1.989, 0.978, 15.137], [-12.391, 1.034, 15.227], [-4.953, 3.707, 15.518], [-15.167, 3.68, 15.552], [-10.192, 3.743, 15.554], [-2.1, 8.847, 17.754], [-0.537, 6.26, 17.728], [-5.131, 8.721, 17.736], [-3.613, 6.122, 17.653], [-8.169, 8.873, 17.729], [-6.688, 6.188, 17.666], [-11.261, 8.766, 17.696], [-9.631, 6.223, 17.637], [-14.311, 8.781, 17.704], [-12.849, 6.136, 17.632], [-2.057, 5.368, 19.963], [-0.499, 7.99, 19.957], [-5.15, 5.338, 19.92], [-3.602, 7.934, 19.958], [-8.21, 5.36, 19.964], [-6.654, 7.944, 19.941], [-11.268, 5.371, 19.903], [-9.746, 7.957, 19.954], [-14.328, 5.366, 19.91], [-12.798, 7.975, 19.89], [-2.047, 7.116, 22.179], [-0.508, 4.499, 22.179], [-5.126, 7.116, 22.179], [-3.586, 4.499, 22.179], [-8.204, 7.116, 22.179], [-6.665, 4.499, 22.179], [-11.282, 7.116, 22.179], [-9.743, 4.499, 22.179], [-14.361, 7.116, 22.179], [-12.822, 4.499, 22.179], [-2.047, 8.86, 24.546], [-0.508, 6.244, 24.546], [-5.126, 8.86, 24.546], [-3.586, 6.244, 24.546], [-8.204, 8.86, 24.546], [-6.665, 6.244, 24.546], [-11.282, 8.86, 24.546], [-9.743, 6.244, 24.546], [-14.361, 8.86, 24.546], [-12.822, 6.244, 24.546]]}, "structure_relaxed_by_DFT": {"cell_angstrom": [[0.0, 5.232, 0.0], [-15.392, 0.0, 0.0], [0.0, 0.0, 30.046]], "elements": ["O", "O", "O", "O", "O", "O", "Zr", "Zr", "Zr", "Zr", "Zr", "Zr", "O", "O", "O", "O", "O", "O", "O", "O", "O", "O", "O", "O", "Zr", "Zr", "Zr", "Zr", "Zr", "Zr", "O", "O", "O", "O", "O", "O", "O", "O", "O", "O", "O", "O", "Zr", "Zr", "Zr", "Zr", "Zr", "Zr", "O", "O", "O", "O", "O", "O", "O", "O", "O", "O", "O", "O", "Zr", "Zr", "Zr", "Zr", "Zr", "Zr", "O", "O", "O", "O", "O", "O", "Au", "Au", "Au", "Au", "Au", "Au", "Au", "Au", "Au", "Au", "Au", "Au", "Au", "Au", "Au", "Au", "Au", "Au", "Au", "Au", "Au", "Au", "Au", "Au", "Au", "Au", "Au", "Au", "Au", "Au", "Au", "Au", "Au", "Au", "Au", "Au", "Au", "Au", "Au", "Au"], "positions_angstrom": [[-8.759, 1.522, 5.5], [-3.629, 1.522, 5.5], [-13.89, 1.522, 5.5], [-6.431, 4.196, 5.853], [-1.3, 4.196, 5.853], [-11.561, 4.196, 5.853], [-9.981, 0.241, 6.418], [-4.851, 0.241, 6.418], [-15.112, 0.241, 6.418], [-7.605, 2.786, 6.655], [-2.474, 2.786, 6.655], [-12.736, 2.786, 6.655], [-6.096, 1.551, 7.164], [-0.965, 1.551, 7.164], [-11.226, 1.551, 7.164], [-9.188, 3.913, 7.59], [-4.058, 3.913, 7.59], [-14.319, 3.913, 7.59], [-8.831, 1.223, 8.071], [-3.7, 1.223, 8.071], [-13.962, 1.223, 8.071], [-6.849, 3.55, 8.598], [-1.718, 3.55, 8.598], [-11.979, 3.55, 8.598], [-5.176, 2.394, 9.004], [-0.045, 2.394, 9.004], [-10.307, 2.394, 9.004], [-8.047, 4.996, 9.369], [-2.917, 4.996, 9.369], [-13.178, 4.996, 9.369], [-6.39, 0.945, 9.763], [-1.259, 0.945, 9.763], [-11.52, 0.945, 9.763], [-9.638, 3.881, 10.402], [-4.507, 3.881, 10.402], [-14.768, 3.881, 10.402], [-9.186, 1.34, 10.736], [-4.051, 1.341, 10.715], [-14.306, 1.338, 10.709], [-7.284, 4.307, 11.274], [-2.151, 4.312, 11.263], [-12.399, 4.285, 11.251], [-5.616, 0.238, 11.674], [-0.49, 0.246, 11.666], [-10.748, 0.227, 11.681], [-8.502, 2.867, 12.059], [-3.371, 2.864, 12.041], [-13.626, 2.856, 12.039], [-6.788, 1.731, 12.405], [-1.652, 1.741, 12.383], [-11.938, 1.69, 12.437], [-10.0, 4.006, 12.983], [-4.867, 4.015, 12.964], [-15.12, 4.02, 12.971], [-9.585, 1.319, 13.52], [-4.426, 1.328, 13.469], [-14.702, 1.334, 13.442], [-7.654, 3.643, 13.944], [-2.488, 3.663, 13.898], [-12.74, 3.691, 13.882], [-6.057, 2.455, 14.32], [-0.916, 2.463, 14.316], [-11.202, 2.447, 14.358], [-8.82, 5.042, 14.744], [-3.645, 5.052, 14.693], [-13.958, 5.028, 14.658], [-7.099, 0.944, 15.102], [-1.93, 0.943, 15.059], [-12.367, 1.02, 15.177], [-4.951, 3.696, 15.471], [-15.185, 3.675, 15.522], [-10.225, 3.76, 15.531], [-2.146, 8.887, 17.618], [-0.612, 6.249, 17.599], [-5.129, 8.655, 17.668], [-3.648, 6.103, 17.518], [-8.13, 8.893, 17.592], [-6.632, 6.114, 17.556], [-11.304, 8.711, 17.596], [-9.531, 6.269, 17.482], [-14.253, 8.613, 17.614], [-13.036, 5.991, 17.507], [-2.056, 5.36, 19.835], [-0.538, 7.985, 19.809], [-5.15, 5.322, 19.808], [-3.583, 7.907, 19.838], [-8.218, 5.337, 19.837], [-6.671, 7.918, 19.817], [-11.246, 5.39, 19.719], [-9.736, 7.954, 19.803], [-14.371, 5.324, 19.787], [-12.764, 7.932, 19.792], [-2.044, 7.114, 22.015], [-0.505, 4.498, 22.015], [-5.123, 7.114, 22.015], [-3.583, 4.498, 22.015], [-8.201, 7.114, 22.015], [-6.662, 4.498, 22.015], [-11.279, 7.114, 22.015], [-9.74, 4.498, 22.015], [-14.358, 7.114, 22.015], [-12.819, 4.498, 22.015], [-2.044, 8.858, 24.382], [-0.505, 6.242, 24.382], [-5.123, 8.858, 24.382], [-3.583, 6.242, 24.382], [-8.201, 8.858, 24.382], [-6.662, 6.242, 24.382], [-11.279, 8.858, 24.382], [-9.74, 6.242, 24.382], [-14.358, 8.858, 24.382], [-12.819, 6.242, 24.382]]}, "run_times": ["search of a film's placings with PET-MAD (112 atoms): 94 s on 16 vCPUs (AMD EPYC).", "r²SCAN+rVV10 relaxation of a slab, 5 runs (40 to 112 atoms): 41 to 344 s each on 16 vCPUs (AMD EPYC, Intel Xeon).", "r²SCAN+rVV10 levels of a slab (112 atoms): 98 s on 16 vCPUs (AMD EPYC)."]}